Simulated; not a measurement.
{"formula": "Cu12Mo3O16(SO4)5", "space_group": "Pm", "property": "effective masses", "method": {"name": "r²SCAN without spin–orbit coupling or phonons, as the bare bands' conductivity masses, averaged over each edge's carriers at 300 K", "program": "The DFT code and BoltzTraP2 26.3.1", "known_error": "We have no test on magnets or on bands as narrow as its holes', whose masses depend strongly on the functional, and whose real carriers often hop as small polarons."}, "notes": ["A carrier's mass is the harmonic mean over directions.", "The distance to the next band is the least at one k-point, among the states within 0.1 eV of the edge.", "A density-of-states mass is that of one band with both spins which would hold as many carriers.", "The moments are held in their order, which a real crystal may have lost at 300 K. Another order, even of nearly the same energy, can halve or double a heavy mass.", "Values are capped at 50 mₑ. A heavier mass is only rough, and the interpolation's noise can make it far too light.", "Coordinates of k are in the reciprocal axes of the conventional cell.", "The remaining notes are on the crystal's structure and ground state.", "r²SCAN can choose the wrong magnetic order, or give one to a crystal that really has none."], "caution": "Some of these results are doubtful; see the notes after them.", "structure": {"cell": {"a": 7.386, "b": 6.787, "c": 13.359, "beta": 90.13}, "sites": [["Cu", "1a", 0, 0, 0], ["Cu", "1a", 0.1456, 0, 0.2157], ["Cu", "1a", 0.4702, 0, 0.8344], ["Cu", "1a", 0.6462, 0, 0.619], ["Cu", "1b", 0.161, 0.5, 0.5058], ["Cu", "1b", 0.4716, 0.5, 0.1168], ["Cu", "1b", 0.6658, 0.5, 0.3332], ["Cu", "1b", 0.9897, 0.5, 0.7285], ["Cu", "2c", 0.3179, 0.2507, 0.6699], ["Cu", "2c", 0.8168, 0.2537, 0.1612], ["Mo", "1a", 0.0612, 0, 0.4729], ["Mo", "1a", 0.5612, 0, 0.3629], ["Mo", "1b", 0.5675, 0.5, 0.8664], ["S", "1a", 0.4915, 0, 0.0744], ["S", "1a", 0.9918, 0, 0.7627], ["S", "1b", 0.0808, 0.5, 0.9727], ["S", "1b", 0.1413, 0.5, 0.2595], ["S", "1b", 0.6482, 0.5, 0.5766], ["O", "1a", 0.0113, 0, 0.3454], ["O", "1a", 0.0686, 0, 0.865], ["O", "1a", 0.2913, 0, 0.0793], ["O", "1a", 0.3544, 0, 0.297], ["O", "1a", 0.4232, 0, 0.6935], ["O", "1a", 0.5095, 0, 0.4899], ["O", "1a", 0.559, 0, 0.9709], ["O", "1a", 0.7927, 0, 0.7607], ["O", "1a", 0.8548, 0, 0.538], ["O", "1a", 0.9251, 0, 0.1336], ["O", "1b", 0.0857, 0.5, 0.365], ["O", "1b", 0.1213, 0.5, 0.8649], ["O", "1b", 0.2095, 0.5, 0.6485], ["O", "1b", 0.2555, 0.5, 0.0269], ["O", "1b", 0.3412, 0.5, 0.2493], ["O", "1b", 0.5844, 0.5, 0.472], ["O", "1b", 0.6121, 0.5, 0.995], ["O", "1b", 0.7072, 0.5, 0.1917], ["O", "1b", 0.7745, 0.5, 0.8027], ["O", "1b", 0.8471, 0.5, 0.5845], ["O", "2c", 0.0601, 0.1773, 0.7098], ["O", "2c", 0.0677, 0.3227, 0.209], ["O", "2c", 0.1842, 0.2178, 0.5058], ["O", "2c", 0.4468, 0.2821, 0.832], ["O", "2c", 0.5611, 0.1766, 0.1272], ["O", "2c", 0.5748, 0.3234, 0.6284], ["O", "2c", 0.6855, 0.2173, 0.332], ["O", "2c", 0.9731, 0.3214, 0.0009]], "relaxed_in": "r²SCAN", "starting_structure": "a calculated one from the Materials Project"}, "values": {"electron_mass_mₑ": 2.0, "electron_masses_by_direction_mₑ": {"along b": 0.65, "along a": "over 50", "along c": "over 50"}, "electron_density_of_states_mass_mₑ": 3.3, "effective_density_of_conduction_states_at_300_K_per_cm3": 1.5e+20, "conduction_bottom_at": "zone-boundary point k = (0.5, 0, 0)", "distance_to_the_next_conduction_band_of_its_spin_eV": 0.49, "distance_to_the_conduction_bottom_of_the_other_spin_eV": 0.61, "hole_mass_mₑ": 3.7, "hole_masses_by_direction_mₑ": {"along b": 1.2, "at 5° from [101]": "over 50", "at 27° from [10−1]": "over 50"}, "hole_density_of_states_mass_mₑ": 4.4, "effective_density_of_valence_states_at_300_K_per_cm3": 2.3e+20, "valence_top_at": "zone-boundary point k = (0, 0.5, 0)", "distance_to_the_next_valence_band_of_its_spin_eV": 0.01, "distance_to_the_valence_top_of_the_other_spin_eV": 0.05}, "ground_state": {"method": "r²SCAN", "program": "dft", "energy_above_hull_meV_per_atom": 10, "magnetic_order": "ferrimagnetic"}, "notes_on_the_results": {"notes": ["Electrons, whose edge lies at the zone-boundary point k = (0.5, 0, 0): 0.65 mₑ along b, 190 along a and 14000 along c, with a harmonic mean of 1.96. Their density-of-states mass, that of one band with both spins which would hold as many carriers as all their valleys do, is 3.29 mₑ. At the edge's own wavevector, the next band of its spin lies 0.58 eV higher. Among the states within 0.1 eV of the edge, that vertical distance falls to about 0.49 eV. The other spin's edge lies about 0.61 eV higher.", "Holes, whose edge lies at the zone-boundary point k = (0, 0.5, 0): 1.25 mₑ along b, 110 at 5° from [101] and 140 at 27° from [10−1], with a harmonic mean of 3.67. Their density-of-states mass, that of one band with both spins which would hold as many carriers as all their valleys do, is 4.40 mₑ. At the edge's own wavevector, the next band of its spin lies 0.05 eV lower. Among the states within 0.1 eV of the edge, that vertical distance falls to about 0.01 eV. The other spin's edge lies about 0.05 eV lower.", "HSE06 puts the conduction bottom at Γ, so the electrons' masses may differ from these.", "HSE06 puts the valence top at Γ, so the holes' masses may differ from these.", "The gap of these bands, 0.50 eV, is well under HSE06's, 2.88, but HSE06 can overstate the gaps of such compounds, so either may be the nearer.", "The remaining notes are on the crystal's structure and ground state.", "In its magnetic order, a distortion shifts atoms by up to 0.07 Å, which is averaged out in the structure that is given.", "Without a U, the gap in r²SCAN of a compound with moments on an open d shell can be several times too narrow."]}, "run_times": {"this_property": ["r²SCAN single point with band energies, 9 runs (56 atoms, 60 k-points, spin-polarised): from 2.3 min (bands at 38 k-points) to 7.2 min (bands at 160 k-points) on 16 vCPUs, summing to 49 min.", "BoltzTraP2, band interpolation and Boltzmann transport (56 atoms, 13 bands, 520 irreducible k-points): 8 s on 4 vCPUs (AMD EPYC).", "Together these used 13 vCPU-hours."]}}